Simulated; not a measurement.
{"molecule": "Ru(allyl)2(cod)", "what": "How bis(allyl)(1,5-cyclooctadiene)ruthenium ionises, takes up an electron and breaks into ions, in the gas", "formula": "C14H22Ru", "ligands": {"allyl": "allyl", "cod": "1,5-cyclooctadiene"}, "about": "Each species is calculated as one molecule in vacuum, in its lowest form found. Molecules are chosen to fill series, and some have never been made.", "series": ["The ions of Ru(allyl)ₙ(cod), in the gas", "Ions by the loss of cod from Ru(allyl)ₙ(cod), in the gas"], "method": {"program": "PySCF 2.15.1, with density fitting. Our own code converges most of its orbitals, by direct minimisation, moves the atoms, and does some of its sums in a faster order.", "structures": "Relaxed in ωB97X-D3(BJ) and def2-TZVP (def2-SVP on C and H past 12 atoms), with core potentials beyond Kr, and with diffuse s and p functions for an anion. Differences of its forces gave the harmonic vibrations. Hirshfeld's charges and spins rest on spherical, spin-restricted Hartree–Fock atoms in their ground configurations, with fractional fillings.", "search": "A neutral's shapes, conformers and spins were searched with the learned potential OrbMol-v2, and then with DFT. Each ion was relaxed in its likely spins, first in def2-SVP, from the neutral's structure, from forms that the potential proposed and, with up to 8 atoms, from stretched and bent ones. It's the lowest form that any start reached, even if its bonds changed. Other isomers weren't searched for, and may lie lower.", "energies": "Differences of single points on those structures, with all electrons and scalar relativity (X2C), in x2c-TZVPPall with diffuse s, p and d functions (on H, x2c-TZVPall with a diffuse s). Each electronic state is the lowest found in ωB97X-D3(BJ), and the other methods start from it. Open shells are unrestricted, and so is a singlet where that was found to lower it. The main method is ωB97M-V, whose VV10 term is added after convergence, and B2GP-PLYP is a double hybrid. Each species has the spin that is lowest in ωB97M-V, unless all three other functionals put another lower. PBE0, and r²SCAN more so, tend to spread a hole or an extra electron too widely, which makes such ions too stable. An anion counts only if it holds its electron, in ωB97M-V and at its own structure, since the energy of one that doesn't depends on the basis.", "shared_terms": "Every method's value includes the same spin–orbit shift, from two-component X2C with Boettger's screening, in a split-valence basis, with 30% exact and 70% non-collinear Slater exchange, whose spin part is scaled where a transition metal's spin would otherwise change. In tests that scaling itself lowered a state by up to 0.14 eV (2% of an ionisation energy), and which states had it isn't recorded. The shift can also miss much of a degenerate level's lowering, which matters most in small radicals of heavy metals. Adiabatic values and thresholds are for 0 K, with the same unscaled zero-point energies. Vertical ones have none. An affinity is positive where the anion lies below the neutral.", "neutrals_whose_search_was_refined_in_PBE0-D3(BJ)_in_dft": ["Ru(allyl)2(cod)", "Ru(allyl)(cod)", "allyl", "Ru(allyl)2", "cod"]}, "checks_against_measurements": ["On 24 measured vertical ionisation energies of transition metals' compounds (d⁰ and d¹⁰ halides and oxides, metallocenes and two carbonyls), ωB97M-V is off by a mean of 0.22 eV (2.3%), which passes the limit of 5% that was set beforehand, as do its trends. It had no case like this one, so this counts as unchecked.", "On 23 measured adiabatic ionisation energies of transition metals' compounds (small oxides, carbonyls, Cp compounds and three monofluorides), ωB97M-V is off by a mean of 0.22 eV (2.9%), which passes the limit of 5% that was set beforehand, as do its trends. It had no case like this one, so this counts as unchecked.", "On 36 measured adiabatic electron affinities of transition metals' compounds (mostly oxides and carbonyls, with only two halides), ωB97M-V is off by a mean of 0.20 eV (9.8%), which passes the limit of 12% that was set beforehand, as do its trends. It had no case like this one, so this counts as unchecked.", "On 14 measured vertical detachment energies (two thirds of them of metal halides' closed-shell anions), ωB97M-V is off by a mean of 0.13 eV (2.7%), but that is too few to judge. It gave no value for 1 more. Its mean signed error is -2.0%, and its largest is 0.22 eV. Its differences between related molecules are 17% off, and 5 of the 5 that are clearly not zero have the right sign. The other methods' mean errors are PBE0-D3(BJ) 11.1% on 14, r²SCAN-D4 15.0% on 14, B2GP-PLYP-D3(BJ) 5.4% on 14, CCSD(T) 1.2% on 14.", "On 16 measured thresholds of dissociative ionisation (of halomethanes, three hydrides and three carbonyls), ωB97M-V is off by a mean of 0.25 eV (2.1%), which passes the limit of 3% that was set beforehand, as do its trends. It had no case like this one, so this counts as unchecked.", "Vertical affinities and the other thresholds have no check of their own."], "check_of_the_search": "120 of these molecules, of up to 25 atoms, were drawn at random and calculated again from other starts, with twice the search. Of 63 main-group ones, 59 kept their ionisation energies and adiabatic affinity within 0.05 eV (about 0.5% of an ionisation energy), and in 1 a value changed by over 0.2 eV or only one search found the ion. Of 57 with a transition metal, 54 kept their ionisation energies and adiabatic affinity within 0.05 eV (about 0.5% of an ionisation energy), and in none a value changed by over 0.2 eV or only one search found the ion.", "check_in_a_second_code": "Psi4 1.11 repeated ωB97M-V's single points for 56 small molecules drawn at random, from its own first guess and with no search for the electronic state. Of 99 adiabatic ionisation energies and affinities, 88 agree within 0.02 eV (about 0.2% of an ionisation energy, or 1% of an affinity), and 9 differ by over 0.1 eV. In 8 of those Psi4's total energies are the higher, as they would be if it stopped in a higher state. The median difference is 0.3 meV. ", "doubts": ["Some of these results are doubtful; see the notes after them."], "ionisation": {"vertical_ionisation_energy": {"eV": {"ωB97M-V": 7.49, "PBE0-D3(BJ)": 7.41, "r²SCAN-D4": 7.39, "B2GP-PLYP-D3(BJ)": 7.73}, "agreement": "They agree on its sign, and span 0.34 eV (5% of ωB97M-V's).", "of_which_eV": {"spin–orbit": -0.04}}, "adiabatic_ionisation_energy": {"eV": {"ωB97M-V": 6.8, "PBE0-D3(BJ)": 6.8, "r²SCAN-D4": 6.8, "B2GP-PLYP-D3(BJ)": 7.1}, "agreement": "They agree on its sign, and span 0.30 eV (4% of ωB97M-V's).", "of_which_eV": {"zero-point": -0.02, "spin–orbit": -0.01}}, "the_ion's_relaxation_from_the_neutral's_structure_in_ωB97M-V_eV": -0.7, "the_orbital_that_is_emptied_in_ωB97M-V": {"percent_on": {"Ru 4d": 48, "C 2p": 44, "H 1s": 5}, "rms_radius_Å": 1.9, "without_that_electron_it_is_a": "doublet"}}, "attachment": {"adiabatic_electron_affinity": {"the_ion_is": "rearranged", "eV": {"ωB97M-V": -0.05, "PBE0-D3(BJ)": 0.04, "r²SCAN-D4": 0.13, "B2GP-PLYP-D3(BJ)": -0.24}, "agreement": "They disagree on its sign, and span 0.37 eV.", "of_which_eV": {"zero-point": 0.21, "spin–orbit": 0.0}}, "anion's_vertical_detachment_energy": {"the_ion_is": "rearranged", "eV": {"ωB97M-V": 1.7, "PBE0-D3(BJ)": 1.65, "r²SCAN-D4": 1.61, "B2GP-PLYP-D3(BJ)": 1.52}, "agreement": "They agree on its sign, and span 0.18 eV (11% of ωB97M-V's).", "of_which_eV": {"spin–orbit": 0.0}}, "the_extra_electron's_orbital_in_the_relaxed_anion_in_ωB97M-V": {"percent_on": {"C 2p": 47, "Ru 4d": 41}, "rms_radius_Å": 2.1, "without_that_electron_it_is_a": "singlet"}, "notes": ["At the neutral's structure, Ru(allyl)2(cod)⁻ isn't bound in these calculations, so no vertical affinity is given.", "Ru(allyl)2(cod)⁻ has 1 stretched or broken Ru–C bond (3.91 Å).", "A spectrum is unlikely to show the adiabatic value, since that form is so unlike the neutral, and a barrier may lie between them.", "In ωB97M-V the anion lies above the neutral and a free electron, so it's at best metastable."]}, "breaking": {"a_threshold_is": "The least energy that an electron has to bring, for two parts at rest in their lowest forms. An ion can appear later than that, since no barrier or rate of breaking is calculated, and attachment happens only at the molecule's resonances, which aren't calculated either. A negative threshold means that the step gives out energy. To break a bond into neutrals or an ion pair, an electron usually has to excite the molecule first, which can take several eV more than the energy given. Only the breaks that are listed were calculated, and another, such as one within a ligand or the loss of H2 or HX, may need less.", "breaks": [{"parts": [{"species": "Ru(allyl)(cod)", "name": "(allyl)(1,5-cyclooctadiene)ruthenium", "spins": {"Ru(allyl)(cod)": "doublet", "Ru(allyl)(cod)⁺": "singlet", "Ru(allyl)(cod)⁻": "singlet"}, "in_ωB97M-V_eV": {"adiabatic ionisation energy": 6.2, "adiabatic electron affinity": 1.14}}, {"species": "allyl", "name": "allyl radical", "spins": {"allyl": "doublet", "allyl⁺": "singlet", "allyl⁻": "singlet"}, "in_ωB97M-V_eV": {"adiabatic ionisation energy": 8.01, "adiabatic electron affinity": 0.49}}], "thresholds": [{"bond dissociation energy at 0 K": "Ru(allyl)2(cod) → Ru(allyl)(cod) + allyl", "eV": {"ωB97M-V": 2.46, "PBE0-D3(BJ)": 2.27, "r²SCAN-D4": 2.18, "B2GP-PLYP-D3(BJ)": 2.86}, "agreement": "They agree on its sign, and span 0.68 eV (28% of ωB97M-V's).", "of_which_eV": {"zero-point": -0.3, "spin–orbit": 0.0}}, {"dissociative ionisation": "e⁻ + Ru(allyl)2(cod) → Ru(allyl)(cod)⁺ + allyl + 2 e⁻", "eV": {"ωB97M-V": 8.66, "PBE0-D3(BJ)": 8.47, "r²SCAN-D4": 8.36, "B2GP-PLYP-D3(BJ)": 8.98}, "agreement": "They agree on its sign, and span 0.62 eV (7% of ωB97M-V's).", "of_which_eV": {"zero-point": -0.22, "spin–orbit": 0.0}, "dissociation_energy_of_Ru(allyl)2(cod)⁺_into_these_in_ωB97M-V_eV": 1.86}, {"dissociative ionisation": "e⁻ + Ru(allyl)2(cod) → Ru(allyl)(cod) + allyl⁺ + 2 e⁻", "eV": {"ωB97M-V": 10.47, "PBE0-D3(BJ)": 10.46, "r²SCAN-D4": 10.49, "B2GP-PLYP-D3(BJ)": 10.83}, "agreement": "They agree on its sign, and span 0.37 eV (4% of ωB97M-V's).", "of_which_eV": {"zero-point": -0.23, "spin–orbit": 0.0}, "dissociation_energy_of_Ru(allyl)2(cod)⁺_into_these_in_ωB97M-V_eV": 3.67}, {"dissociative attachment": "e⁻ + Ru(allyl)2(cod) → Ru(allyl)(cod)⁻ + allyl", "eV": {"ωB97M-V": 1.32, "PBE0-D3(BJ)": 1.13, "r²SCAN-D4": 0.95, "B2GP-PLYP-D3(BJ)": 1.34}, "agreement": "They agree on its sign, and span 0.39 eV (30% of ωB97M-V's).", "of_which_eV": {"zero-point": -0.39, "spin–orbit": 0.0}, "dissociation_energy_of_Ru(allyl)2(cod)⁻_into_these_in_ωB97M-V_eV": 1.28}, {"dissociative attachment": "e⁻ + Ru(allyl)2(cod) → Ru(allyl)(cod) + allyl⁻", "eV": {"ωB97M-V": 1.97, "PBE0-D3(BJ)": 1.87, "r²SCAN-D4": 1.85, "B2GP-PLYP-D3(BJ)": 2.39}, "agreement": "They agree on its sign, and span 0.54 eV (27% of ωB97M-V's).", "of_which_eV": {"zero-point": -0.37, "spin–orbit": 0.0}, "dissociation_energy_of_Ru(allyl)2(cod)⁻_into_these_in_ωB97M-V_eV": 1.93}, {"ion pair": "e⁻ + Ru(allyl)2(cod) → Ru(allyl)(cod)⁺ + allyl⁻ + e⁻", "eV": {"ωB97M-V": 8.18, "PBE0-D3(BJ)": 8.07, "r²SCAN-D4": 8.02, "B2GP-PLYP-D3(BJ)": 8.51}, "agreement": "They agree on its sign, and span 0.49 eV (6% of ωB97M-V's).", "of_which_eV": {"zero-point": -0.29, "spin–orbit": 0.0}}]}, {"parts": [{"species": "Ru(allyl)2", "name": "bis(allyl)ruthenium", "spins": {"Ru(allyl)2": "singlet", "Ru(allyl)2⁺": "doublet", "Ru(allyl)2⁻": "doublet"}, "in_ωB97M-V_eV": {"adiabatic ionisation energy": 6.47, "adiabatic electron affinity": 1.12}}, {"species": "cod", "name": "1,5-cyclooctadiene", "spins": {"cod": "singlet", "cod⁺": "doublet"}, "in_ωB97M-V_eV": {"adiabatic ionisation energy": 8.54}, "notes": ["No form of cod⁻ was found that holds its electron and lies less than 1 eV above cod, in ωB97X-D3(BJ) and without zero-point energy."]}], "thresholds": [{"bond dissociation energy at 0 K": "Ru(allyl)2(cod) → Ru(allyl)2 + cod", "eV": {"ωB97M-V": 2.33, "PBE0-D3(BJ)": 2.35, "r²SCAN-D4": 2.41, "B2GP-PLYP-D3(BJ)": 2.84}, "agreement": "They agree on its sign, and span 0.51 eV (22% of ωB97M-V's).", "of_which_eV": {"zero-point": -0.21, "spin–orbit": 0.0}}, {"dissociative ionisation": "e⁻ + Ru(allyl)2(cod) → Ru(allyl)2⁺ + cod + 2 e⁻", "eV": {"ωB97M-V": 8.8, "PBE0-D3(BJ)": 8.83, "r²SCAN-D4": 8.93, "B2GP-PLYP-D3(BJ)": 9.45}, "agreement": "They agree on its sign, and span 0.65 eV (7% of ωB97M-V's).", "of_which_eV": {"zero-point": -0.18, "spin–orbit": -0.01}, "dissociation_energy_of_Ru(allyl)2(cod)⁺_into_these_in_ωB97M-V_eV": 2.0}, {"dissociative ionisation": "e⁻ + Ru(allyl)2(cod) → Ru(allyl)2 + cod⁺ + 2 e⁻", "eV": {"ωB97M-V": 10.87, "PBE0-D3(BJ)": 10.69, "r²SCAN-D4": 10.66, "B2GP-PLYP-D3(BJ)": 11.37}, "agreement": "They agree on its sign, and span 0.71 eV (7% of ωB97M-V's).", "of_which_eV": {"zero-point": -0.27, "spin–orbit": 0.0}, "dissociation_energy_of_Ru(allyl)2(cod)⁺_into_these_in_ωB97M-V_eV": 4.06}, {"dissociative attachment": "e⁻ + Ru(allyl)2(cod) → Ru(allyl)2⁻ + cod", "eV": {"ωB97M-V": 1.21, "PBE0-D3(BJ)": 1.24, "r²SCAN-D4": 1.27, "B2GP-PLYP-D3(BJ)": 1.67}, "agreement": "They agree on its sign, and span 0.46 eV (38% of ωB97M-V's).", "of_which_eV": {"zero-point": -0.29, "spin–orbit": -0.01}, "dissociation_energy_of_Ru(allyl)2(cod)⁻_into_these_in_ωB97M-V_eV": 1.16}, {"ion pair": "e⁻ + Ru(allyl)2(cod) → Ru(allyl)2⁻ + cod⁺ + e⁻", "eV": {"ωB97M-V": 9.74, "PBE0-D3(BJ)": 9.58, "r²SCAN-D4": 9.51, "B2GP-PLYP-D3(BJ)": 10.19}, "agreement": "They agree on its sign, and span 0.68 eV (7% of ωB97M-V's).", "of_which_eV": {"zero-point": -0.35, "spin–orbit": -0.01}}]}], "notes": ["In ωB97M-V the lowest dissociative ionisation here is e⁻ + Ru(allyl)2(cod) → Ru(allyl)(cod)⁺ + allyl + 2 e⁻, at 8.66 eV. It's the lowest in the other methods too.", "In ωB97M-V the lowest dissociative attachment here is e⁻ + Ru(allyl)2(cod) → Ru(allyl)2⁻ + cod, at 1.21 eV. Another is lower in PBE0-D3(BJ), r²SCAN-D4 and B2GP-PLYP-D3(BJ)."]}, "structures": [{"species": "Ru(allyl)2(cod)", "spin": "singlet", "in_ωB97X-D3(BJ)": {"parts": [{"part": "Ru", "count": 1, "Hirshfeld_charge_e": 0.4}, {"part": "allyl", "count": 2, "distances_Å": {"Ru–C": [2.169, 2.193, 2.237]}, "Hirshfeld_charge_e": -0.12}, {"part": "cod", "count": 1, "distances_Å": {"Ru–C": [2.182, 2.183, 2.187, 2.188]}, "Hirshfeld_charge_e": -0.16}], "angles_degrees": {"allyl–Ru–allyl": [107], "allyl–Ru–cod": [127]}, "zero_point_energy_eV": 9.036, "atoms_Å": "Ru 0.000 0.000 0.000; C 0.283 -0.857 1.999; C 1.279 -1.347 1.119; C 0.942 -2.028 -0.071; H 0.606 -0.206 2.818; H -0.595 -1.463 2.236; H 2.298 -0.958 1.219; H 0.139 -2.767 -0.082; H 1.742 -2.206 -0.795; C 0.002 2.116 0.726; C 1.312 1.588 0.680; C 1.852 1.056 -0.517; H -0.376 2.743 -0.082; H -0.421 2.330 1.713; H 1.801 1.340 1.627; H 1.695 1.565 -1.472; H 2.808 0.527 -0.449; C -2.257 1.286 -1.763; C -2.845 1.153 -0.349; C -2.127 0.107 0.477; C -1.837 -1.186 0.005; C -2.252 -1.709 -1.367; C -1.153 -1.528 -2.426; C -0.269 -0.331 -2.141; C -0.772 0.942 -1.817; H -2.394 2.319 -2.119; H -2.809 0.657 -2.477; H -2.764 2.118 0.175; H -3.925 0.918 -0.393; H -2.236 0.230 1.560; H -1.743 -1.968 0.764; H -3.185 -1.218 -1.682; H -2.500 -2.778 -1.277; H -1.594 -1.436 -3.437; H -0.516 -2.425 -2.452; H 0.717 -0.372 -2.615; H -0.131 1.792 -2.065"}}, {"species": "Ru(allyl)2(cod)⁺", "spin": "doublet", "⟨S²⟩_in_ωB97M-V": 0.76, "starts_relaxed": {"by the learned potential": 38, "by DFT": 2}, "in_ωB97X-D3(BJ)": {"parts": [{"part": "Ru", "count": 1, "Hirshfeld_charge_e": 0.46, "Hirshfeld_spin": 0.65}, {"part": "allyl", "count": 1, "distances_Å": {"Ru–C": [2.193, 2.194, 2.206]}, "Hirshfeld_charge_e": 0.09, "Hirshfeld_spin": 0.1}, {"part": "allyl", "count": 1, "distances_Å": {"Ru–C": [2.172, 2.195, 2.248]}, "Hirshfeld_charge_e": 0.1, "Hirshfeld_spin": 0.07}, {"part": "cod", "count": 1, "distances_Å": {"Ru–C": [2.261, 2.279, 2.399, 2.427]}, "Hirshfeld_charge_e": 0.36, "Hirshfeld_spin": 0.18}], "angles_degrees": {"allyl–Ru–allyl": [102], "allyl–Ru–cod": [127, 131]}, "zero_point_energy_eV": 9.015, "atoms_Å": "Ru 0.000 0.000 0.000; C 0.237 -0.847 2.010; C 1.360 -1.216 1.239; C 1.184 -1.846 -0.010; H 0.393 -0.180 2.864; H -0.595 -1.544 2.132; H 2.333 -0.767 1.459; H 0.363 -2.559 -0.143; H 2.042 -1.990 -0.671; C 0.059 2.123 0.738; C 1.355 1.600 0.650; C 1.816 1.045 -0.573; H -0.372 2.692 -0.087; H -0.349 2.338 1.730; H 1.888 1.374 1.578; H 1.628 1.562 -1.516; H 2.759 0.491 -0.556; C -2.309 1.352 -1.738; C -2.892 1.225 -0.317; C -2.348 0.068 0.485; C -2.117 -1.187 -0.016; C -2.409 -1.649 -1.428; C -1.208 -1.536 -2.388; C -0.360 -0.296 -2.213; C -0.842 0.963 -1.886; H -2.413 2.398 -2.060; H -2.905 0.770 -2.454; H -2.711 2.151 0.247; H -3.991 1.122 -0.371; H -2.329 0.194 1.573; H -1.889 -1.978 0.704; H -3.273 -1.097 -1.819; H -2.721 -2.703 -1.382; H -1.571 -1.557 -3.431; H -0.562 -2.420 -2.285; H 0.634 -0.355 -2.666; H -0.179 1.802 -2.110"}}, {"species": "Ru(allyl)2(cod)⁻", "spin": "doublet", "⟨S²⟩_in_ωB97M-V": 0.76, "starts_relaxed": {"by the learned potential": 34, "by DFT": 3}, "in_ωB97X-D3(BJ)": {"parts": [{"part": "Ru", "count": 1, "Hirshfeld_charge_e": 0.42, "Hirshfeld_spin": 0.65}, {"part": "allyl", "count": 1, "distances_Å": {"Ru–C": [2.182, 2.243, 2.244]}, "Hirshfeld_charge_e": -0.37, "Hirshfeld_spin": 0.12}, {"part": "allyl", "count": 1, "distances_Å": {"Ru–C": [2.178, 2.948, 3.913]}, "Hirshfeld_charge_e": -0.43, "Hirshfeld_spin": 0.07}, {"part": "cod", "count": 1, "distances_Å": {"Ru–C": [2.105, 2.121, 2.122, 2.166]}, "Hirshfeld_charge_e": -0.62, "Hirshfeld_spin": 0.15}], "angles_degrees": {"allyl–Ru–allyl": [106], "allyl–Ru–cod": [119, 135]}, "zero_point_energy_eV": 8.825, "atoms_Å": "Ru 0.000 0.000 0.000; C 1.487 -1.678 0.069; C 0.962 -1.409 1.359; C 1.050 -0.138 1.978; H 1.248 -2.647 -0.383; H 2.434 -1.235 -0.252; H 0.273 -2.139 1.798; H 1.959 0.465 1.896; H 0.487 0.003 2.909; C 0.946 3.768 -0.462; C 1.346 2.620 0.129; C 1.654 1.324 -0.505; H 0.667 4.649 0.129; H 0.861 3.852 -1.552; H 1.409 2.630 1.228; H 1.770 1.432 -1.599; H 2.590 0.905 -0.093; C -2.534 1.148 -1.317; C -2.899 0.859 0.150; C -1.969 -0.174 0.773; C -1.643 -1.405 0.129; C -2.197 -1.849 -1.224; C -1.231 -1.496 -2.368; C -0.435 -0.239 -2.062; C -1.037 0.959 -1.561; H -2.807 2.189 -1.564; H -3.126 0.519 -2.003; H -2.798 1.793 0.729; H -3.963 0.550 0.242; H -1.986 -0.184 1.873; H -1.418 -2.247 0.793; H -3.191 -1.407 -1.401; H -2.363 -2.940 -1.207; H -1.777 -1.404 -3.332; H -0.512 -2.323 -2.498; H 0.466 -0.120 -2.678; H -0.512 1.890 -1.799"}}], "notes_on_the_results": {"doubts": ["The triplet of Ru(allyl)2 lies too close to its singlet to be sure of its spin.", "In B2GP-PLYP-D3(BJ), Ru(allyl)2(cod)⁺ at the neutral's structure slid away from the electronic state that it started in."]}, "run_times": ["ωB97X-D3(BJ) relaxations of a neutral species, with its vibrations, and its single points in four functionals and with spin–orbit coupling, and its ions at that structure, its Hartree–Fock orbitals and its dipole in small fields, in PySCF (37 atoms): 2,442 s on 32 vCPUs (Intel Xeon).", "search over the ions' shapes, conformers and spins, with the learned potential OrbMol-v2, 5 runs (8 to 37 atoms): 38 to 771 s each on 4 vCPUs (AMD EPYC).", "ωB97X-D3(BJ) relaxations of a cation, with its vibrations, and its single points in four functionals and with spin–orbit coupling, in PySCF (37 atoms): 2,588 s on 32 vCPUs (Intel Xeon).", "ωB97X-D3(BJ) relaxations of an anion, with its vibrations, and its single points in four functionals and with spin–orbit coupling, in PySCF (37 atoms): 8,196 s on 32 vCPUs (AMD EPYC).", "ωB97X-D3(BJ) relaxations of a neutral species, with its vibrations, and its single points in four functionals and with spin–orbit coupling, and its ions at that structure, its Hartree–Fock orbitals and its dipole in small fields, in PySCF (29 atoms): 3,795 s on 16 vCPUs (AMD EPYC).", "ωB97X-D3(BJ) relaxations of a cation, with its vibrations, and its single points in four functionals and with spin–orbit coupling, in PySCF (29 atoms): 2,647 s on 16 vCPUs (AMD EPYC).", "ωB97X-D3(BJ) relaxations of an anion, with its vibrations, and its single points in four functionals and with spin–orbit coupling, in PySCF (29 atoms): 2,407 s on 16 vCPUs (AMD EPYC).", "ωB97X-D3(BJ) relaxations of a neutral species, with its vibrations, and its single points in four functionals and with spin–orbit coupling, and its ions at that structure, its Hartree–Fock orbitals and its dipole in small fields, in PySCF (8 atoms): 275 s on 4 vCPUs (AMD EPYC).", "ωB97X-D3(BJ) relaxations of a cation, with its vibrations, and its single points in four functionals and with spin–orbit coupling, in PySCF (8 atoms): 130 s on 4 vCPUs (AMD EPYC).", "ωB97X-D3(BJ) relaxations of an anion, with its vibrations, and its single points in four functionals and with spin–orbit coupling, in PySCF (8 atoms): 205 s on 4 vCPUs (AMD EPYC).", "ωB97X-D3(BJ) relaxations of a neutral species, with its vibrations, and its single points in four functionals and with spin–orbit coupling, and its ions at that structure, its Hartree–Fock orbitals and its dipole in small fields, in PySCF, 2 runs (17 to 20 atoms): 596 to 1,072 s each on 8 vCPUs (AMD EPYC).", "ωB97X-D3(BJ) relaxations of a cation, with its vibrations, and its single points in four functionals and with spin–orbit coupling, in PySCF, 2 runs (17 to 20 atoms): 959 to 1,053 s each on 8 vCPUs (AMD EPYC, Intel Xeon).", "ωB97X-D3(BJ) relaxations of an anion, with its vibrations, and its single points in four functionals and with spin–orbit coupling, in PySCF (17 atoms): 1,651 s on 8 vCPUs (AMD EPYC).", "ωB97X-D3(BJ) relaxations of an anion, in PySCF (20 atoms): 167 s on 8 vCPUs (AMD EPYC)."]}